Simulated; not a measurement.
{"formula": "Zr3Rh2AuAl3", "space_group": "P-62m", "property": "optical response and colour of a metal", "method": {"name": "r²SCAN", "program": "dft", "known_error": "In our tests on 21 metals, its reflectance near 633 nm missed the measured one by 4 percentage points in the median, but by 19 to 28 in copper, TiN and AuAl₂, and in an earlier test by 38 in VN."}, "notes": ["The spectrum is that of independent particles, without local fields or spin–orbit coupling. The free electrons' damping isn't calculated, but taken as 0.1 eV. The transitions between bands are smeared by 0.1 eV, and their lifetimes, which would smooth peaks and dips, are left out.", "A reflectance is a flat surface's at normal incidence, and the colour is that of its mirror reflection in daylight. They and ε are means over polarisations. The film is free-standing and has that mean ε, and the sunlight is AM1.5G. The sphere is far smaller than the wavelength, and a value for a range is a mean over photon energy. The dip is the lowest clear local minimum from 390 to 750 nm, and its place is only rough.", "The lowest plasmon is taken as the first energy at which ε₁ rises through zero with an ε₂ under 2, or under 5 if that zero is sharp. The strongest peak of energy loss can lie far higher. Over 8 eV ε₁ often grazes zero, so the plasmon can be many eV wide, and another zero could have counted. Its energy hasn't been tested against measurement."], "caution": "Some of these results are doubtful; see the notes after them.", "structure": {"cell": {"a": 7.274, "c": 3.464}, "sites": [["Zr", "3f", 0.4034, 0, 0], ["Rh", "2d", "1/3", "2/3", 0.5], ["Au", "1a", 0, 0, 0], ["Al", "3g", 0.7306, 0, 0.5]], "relaxed_in": "r²SCAN", "starting_structure": "a calculated one from the Open Quantum Materials Database"}, "values": {"unscreened_plasma_energy_of_free_electrons_eV": 3.18, "least_unscreened_plasma_energy_over_polarisations_eV": 1.12, "polarisation_of_plasmon_and_onset": "along c", "lowest_plasmon_eV": 14.31, "interband_onset_eV": null, "reflectance_percent": {"450 nm": 51, "550 nm": 58, "633 nm": 56, "650 nm": 58}, "permittivity_at_633_nm": {"ε1": 1.9, "ε2": 25}, "dip_in_reflectance": {"wavelength_nm": 600, "reflectance_percent": 54}, "interband_ε2": {"0.5 eV": 9.9, "0.75 eV": 14, "1 eV": 38, "1.25 eV": 37, "1.5 eV": 40, "2 eV": 25, "3 eV": 15, "5 eV": 9.2}, "colour_CIELAB": {"L*": 80, "a*": -5, "b*": 5, "C*": 6}, "sunlight_absorbed_by_an_opaque_piece_percent": 42, "daylight_through_a_10_nm_film_percent": 17, "width_of_hyperbolic_range_eV": 0.44, "absorption_of_a_small_sphere_in_water_um2_per_um3": {"400 to 700 nm": 13, "700 to 1350 nm": 3.4}, "mean_interband_ε2_from_800_to_2500_nm": 29}, "ground_state": {"method": "r²SCAN", "program": "dft", "energy_above_hull_meV_per_atom": 43, "magnetic_order": "none"}, "notes_on_the_results": {"notes": ["The free electrons' plasma energy is 3.18 eV (1.1 across c and 5.3 along c). The plasmon is given for light polarised along c, where the crystal conducts best. That polarisation's ε₁ first rises through zero at 0.82 eV, but with an ε₂ of 17 that is too damped to count as a plasmon. The lowest zero that is sharp, or has little loss, is the plasmon at 14.31 eV.", "Up to 8 eV, the mean ε₂ of the transitions between bands has a local peak of 43 at 1.4 eV. For light polarised along c, the ε₂ of the transitions between bands is already over 1 at 0.3 eV, the lowest energy that is looked at, so no onset is given. A clear window, in which it stays under 1 just above the plasmon, is looked for only where the plasmon lies under 5 eV.", "At 633 nm, by axis, ε is 2.9 + 29i across c and −0.23 + 18i along c. Depending on the polarisation, it reflects 58% across c and 52% along c, a contrast of 5 points by the unrounded values.", "The absorption of a small sphere of it in water has no strong, clear peak between 0.5 and 5 eV, but rises to 58 μm² per μm³ by 5 eV. The sphere's plasmon needs ε₁ near −3.5 and a small ε₂.", "From 0.3 eV, the lowest energy that is looked at, to 0.74 eV the crystal is hyperbolic: ε₁ is negative for one polarisation and positive for another, and in both larger in size than ε₂. The loss matters least at 0.56 eV, where ε is 44 + 11i across c and −60 + 22i along c. Its upper end is set by the negative ε₁, and just beyond it ε is −12 + 13i along c.", "Its free electrons move almost only along one direction. Such a metal often opens a gap by a Peierls distortion, which needs a larger cell or less symmetry than the relaxation allows."]}, "run_times": {"this_property": ["r²SCAN single point with independent-particle optics (9 atoms, 468 k-points, 124 bands, k·p interpolation between the k-points): 89 s on 4 vCPUs (AMD EPYC)."]}}